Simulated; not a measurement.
{"material": "amorphous Zr₅₀Ti₃₃W₁₇ oxide", "nominal_atomic_percent": {"O": 68.45, "Ti": 10.41, "W": 5.36, "Zr": 15.77}, "how_its_cells_were_made": "The learned potential PET-MAD-S 1.6 cooled 6 melts of about 102 atoms (starting temperature 3300 to 4100 K) at 73 to 91 K/ps, with its pressure corrected to DFT's, to 45% of their starting temperature, and then to 300 K in a few ps. VASP, in r²SCAN+rVV10 without spin, then relaxed each glass's atoms and volume at 0 K. Springs kept the hot anions from pairing. So fast a quench leaves more disorder than a real glass has, and the composition may really crystallise or unmix.", "cell": "Number 5 of 6. One cell's values scatter about the glass's.", "atoms_in_the_cell": {"O": 69, "Ti": 11, "W": 5, "Zr": 16}, "structure": {"method": "A learned potential's quench, last relaxed in r²SCAN+rVV10 by our DFT code.", "cubic_cell_side_angstrom": 10.803, "positions_angstrom": {"O": [[8.63, 7.95, 1.67], [7.0, 4.15, 1.56], [0.64, 3.04, 9.16], [6.35, 4.2, 9.95], [7.97, 9.22, 10.09], [6.18, 10.04, 5.64], [0.32, 8.79, 8.01], [1.02, 5.96, 2.31], [3.67, 9.93, 6.37], [9.29, 8.28, 5.7], [8.92, 1.8, 8.43], [7.34, 8.65, 4.05], [4.25, 8.8, 0.59], [2.33, 1.91, 6.01], [9.92, 6.62, 9.62], [4.86, 9.28, 8.8], [9.88, 0.23, 10.32], [6.48, 6.87, 2.56], [2.36, 4.03, 3.13], [7.61, 6.26, 5.43], [10.41, 8.22, 3.34], [5.35, 7.08, 5.33], [2.99, 7.35, 8.16], [9.66, 3.27, 4.65], [1.5, 0.63, 9.67], [8.34, 0.06, 3.05], [8.35, 5.13, 7.76], [1.21, 9.78, 5.88], [2.66, 10.64, 3.58], [0.89, 5.84, 8.1], [4.58, 1.97, 10.17], [10.67, 3.22, 2.08], [3.65, 5.04, 5.45], [2.13, 7.63, 4.48], [0.27, 0.62, 2.03], [3.06, 4.0, 8.42], [3.98, 6.39, 2.03], [9.3, 4.06, 10.57], [2.21, 3.08, 0.61], [10.09, 3.69, 6.99], [0.87, 2.15, 4.0], [6.89, 7.62, 7.99], [1.43, 4.14, 5.56], [1.96, 8.9, 1.75], [5.54, 2.15, 1.92], [5.65, 10.36, 2.36], [4.48, 4.29, 0.78], [8.34, 2.46, 2.68], [9.88, 0.7, 5.05], [10.04, 5.79, 4.94], [7.19, 3.85, 5.38], [7.53, 6.5, 10.58], [4.7, 2.83, 5.91], [5.0, 6.63, 9.96], [2.03, 6.43, 10.54], [6.3, 1.28, 4.47], [3.68, 2.11, 3.65], [3.41, 0.99, 8.04], [9.2, 5.37, 2.59], [4.23, 8.73, 3.57], [2.83, 0.42, 1.1], [5.42, 4.81, 3.77], [5.22, 5.32, 7.38], [6.25, 0.86, 7.96], [2.19, 9.04, 9.71], [7.21, 1.56, 10.64], [10.69, 8.47, 0.01], [0.32, 0.65, 7.46], [8.5, 9.95, 7.39]], "Ti": [[0.95, 7.35, 9.32], [9.01, 3.91, 1.52], [9.85, 1.47, 3.36], [10.54, 1.42, 9.12], [3.68, 9.88, 2.08], [8.84, 4.65, 5.86], [5.78, 5.24, 5.58], [10.16, 9.56, 6.6], [2.73, 9.38, 4.87], [4.95, 7.03, 3.52], [1.21, 7.68, 2.91]], "W": [[6.78, 10.41, 3.73], [3.12, 3.21, 4.98], [5.91, 2.73, 0.24], [3.96, 8.16, 9.71], [8.85, 7.84, 10.76]], "Zr": [[2.01, 1.91, 2.32], [10.1, 4.64, 8.81], [6.51, 3.09, 3.46], [8.78, 7.11, 3.72], [7.8, 0.29, 9.04], [0.32, 4.48, 3.71], [2.71, 2.37, 9.47], [2.63, 5.05, 1.21], [0.87, 10.24, 0.46], [5.84, 5.78, 0.96], [2.09, 10.23, 7.8], [0.23, 2.19, 5.98], [6.67, 5.78, 8.66], [2.81, 5.51, 7.28], [4.99, 0.82, 6.55], [7.26, 8.37, 6.27]]}}, "density": {"method": "The volume that VASP's r²SCAN+rVV10 gave after the learned potential's quench.", "known_error": "It was 4% from the measured density (root mean square) in 45 oxide glasses and dense films.", "g_per_cm3": 5.28}, "thermal_conductivity": {"method": "Calculated by the harmonic theory of Allen and Feldman, in r²SCAN+rVV10 without spin, by our plane-wave PAW DFT code. That relaxed the cell's atoms again at its volume, to 0.003 eV/Å, and found its force constants by perturbation theory, at 500 eV and Γ. They were interpolated to 4×4×4 wavevectors, with the long-ranged forces of the Born charges. A mode's diffusivity sums its couplings to the others by the heat flux, and we gave that sum's delta function a Gaussian's standard deviation of 1.1 meV, which is four spacings of the lower half of the modes. The modes have Bose–Einstein statistics, and the structure is frozen at every temperature. Anharmonicity, the long free paths of sound waves, any electrons' heat and a film's interfaces are left out.", "known_error": "It usually reads low, and it failed its check on films. For about 55 bulk oxide glasses at room temperature, it gave a median 0.8 of the measured value, and 0.65 to 1.1 for eight in ten. About a quarter of those were measured as diffusivities, which we multiplied by our own heat capacities. For 19 oxide and nitride films the median was 0.8 too, but that range was 0.5 to 1.6, and it predicted the changes between one laboratory's films no better than assuming none. In–Zn and In–Ga–Zn oxides read 0.45 to 0.75, and no oxide of Hf or Zr could be checked. Other temperatures are nearly unchecked, and the cold values can be much lower still, as Si₃N₄'s was at 100 K.", "at_300_k_w_per_m_k": 0.94, "along_x_y_and_z_at_300_k_w_per_m_k": [0.958, 0.87, 0.994], "by_temperature_w_per_m_k": {"100 K": 0.446, "150 K": 0.632, "200 K": 0.769, "250 K": 0.868, "300 K": 0.94, "400 K": 1.03, "500 K": 1.08, "600 K": 1.12}}, "dielectric_response": {"method": "Perturbation theory in r²SCAN+rVV10 by our DFT code, on a shifted 2×2×2 mesh, with the ions' part from the harmonic modes at Γ. One soft mode can dominate that part in a cell.", "known_error": "These weren't themselves checked against measurements. In 356 oxide cells both constants were a median 2% above those of a method in VASP, whose static constant erred by about 25% against measured oxides. That one was 1.6 to 1.8 times too high for five of nine films with much La or Zr, and only 0.4 to 0.6 of the four highest measured constants, those of Nb₂O₅, SrTa₂O₆, LaLuO₃ and a bismuth borate.", "electronic_dielectric_constant": 4.81, "static_dielectric_constant": 22.2, "mean_born_charges_e": {"O": -2.46, "Ti": 4.82, "W": 5.9, "Zr": 5.43}}, "run_times": ["r²SCAN+rVV10 relaxation, perturbation theory with a field and Allen–Feldman sums in our DFT code (101 atoms): 566 s on 16 vCPUs (AMD EPYC)."]}